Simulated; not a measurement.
{"formula": "RuAl2", "space_group": "Fddd", "property": "electric field gradients and quadrupole couplings", "method": {"name": "r²SCAN", "program": "dft", "known_error": "In our tests on 74 crystals, 83 quadrupole couplings of various elements lay typically 10% from the measured ones, and within 25% four times in five, though small ones can be far off."}, "notes": ["The gradients are for atoms at rest. Vzz is the tensor's principal value of largest size. A coupling is the size of eQVzz/h, for the isotope's tabulated quadrupole moment Q (Stone, IAEA, INDC(NDS)-0833, 2021).", "The remaining notes are on the crystal's structure and ground state.", "In an intermetallic compound, boride, carbide or silicide of a transition metal, the gap in r²SCAN can be too wide as well as too narrow."], "structure": {"origin_choice": 2, "cell": {"a": 4.706, "b": 7.979, "c": 8.783}, "sites": [["Ru", "8a", 0.125, 0.125, 0.125], ["Al", "16f", 0.125, 0.454, 0.125]], "relaxed_in": "r²SCAN", "starting_structure": "a calculated one from the Materials Project"}, "values": {"sites": {"Ru": {"Vzz_1e21_V_per_m2": -5.92, "asymmetry": 0.76, "isotope": "101Ru", "quadrupole_coupling_size_MHz": 65.9, "highest_NQR_line_MHz": 18.1}, "Al": {"Vzz_1e21_V_per_m2": -1.97, "asymmetry": 0.22, "Vzz_axis": "at 23° to its shortest bond (to Ru)", "isotope": "27Al", "quadrupole_coupling_size_MHz": 6.98, "highest_NQR_line_MHz": 2.07}}}, "ground_state": {"method": "r²SCAN", "program": "dft", "energy_above_hull_meV_per_atom": 0, "magnetic_order": "none"}, "notes_on_the_results": {"notes": ["By Löwdin's projections, Al's p orbital along the axis of Vzz holds 0.79 electrons, and the two across it 0.69 each on average. These counts move charge from anions to cations, so they compare only between sites with like neighbours, and to about 0.03 electron. So small an imbalance says little about the gradient."]}, "run_times": {"this_property": ["r²SCAN single point with electric field gradients (6 atoms, 8×8×8 k-mesh): 3 s on 4 vCPUs (AMD EPYC).", "r²SCAN single point (6 atoms, 8×8×8 k-mesh): 6 s on 4 vCPUs (AMD EPYC).", "Together these used 36 vCPU-seconds."]}}